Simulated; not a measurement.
{"formula": "Sc4PdInAl2", "space_group": "R-3m", "property": "orbital make-up of the electronic states", "method": {"name": "r²SCAN, with Löwdin's projections of the states", "program": "our DFT code", "known_error": "In our tests on 61 crystals, our DFT code and VASP agreed within 0.05 eV on a centre and 1 point on a share nine times in ten, but another choice of orbitals often changes a share by 10 to 60% of itself, and typically moves a centre by 0.1 eV, or by 0.3 for an early metal's d and 0.7 for a metal's p."}, "notes": ["Our DFT code projects the states on free atoms' orbitals, made orthogonal by Löwdin's method, and our own script averages over energy, so counts and shares are approximate.", "A shell's centre is the mean energy of the middle 80% of its filled states, over all its element's atoms, and its marks are the means around their 10% and 90% points. Its count includes its share of the bonds, so a formally empty shell has one too.", "Energies are from the Fermi level, and states are counted down to −12 eV, or −17 for Sc 3d, In 5s, In 5p and Al 3p. A shell may have gaps between its marks, so its centre is a mean and needn't be a level. Weight in a distant band can pull a mark far out, and the centre too.", "Densities of states are of both spins, and are converged to about 5%, except beside narrow peaks and in dips. Those at the Fermi level are averaged over about 0.1 eV, so beside a steep edge they take in its tail.", "The rest of the states lies in shells that aren't named, such as most elements' outer s, or in no orbital, as between the atoms. Most metals' empty p shells aren't projected on, so their neighbours' counts and shares take in part of that weight.", "The d shell of Sc is wide enough to take in part of the neighbours' states, so its weight in the filled states and at the Fermi level can be too high.", "These states are calculated without spin–orbit coupling, which would split In 5p."], "values": {"filled_shells": {"Sc 3d": {"electrons_per_atom": 1.9, "centre_eV": -1.97, "lower_mark_eV": -4.7, "upper_mark_eV": -0.3}, "Pd 4d": {"electrons_per_atom": 9.2, "centre_eV": -3.52, "lower_mark_eV": -4.0, "upper_mark_eV": -2.4}, "In 5s": {"electrons_per_atom": 1.2, "centre_eV": -6.36, "lower_mark_eV": -8.1, "upper_mark_eV": -3.3}, "In 5p": {"electrons_per_atom": 2.4, "centre_eV": -2.96, "lower_mark_eV": -6.2, "upper_mark_eV": -1.0}, "Al 3p": {"electrons_per_atom": 2.5, "centre_eV": -2.46, "lower_mark_eV": -5.3, "upper_mark_eV": -0.7}}, "states_at_the_fermi_level_per_eV_per_atom": 0.5, "mean_states_per_eV_per_atom_in_ranges_from_the_fermi_level": {"−1.5 to 0 eV": 0.52, "−0.3 to 0 eV": 0.46, "0 to 0.3 eV": 0.73, "0 to 1.5 eV": 1.16}, "shares_at_the_fermi_level_percent": {"Sc 3d": 67, "Al 3p": 10, "Pd 4d": 9, "In 5p": 5, "the rest": 9}, "states_at_the_fermi_level_per_eV_per_atom_of_its_element": {"Sc 3d": 0.66, "Pd 4d": 0.36, "In 5s": 0.017, "In 5p": 0.21, "Al 3p": 0.2}}, "structure": {"cell": {"a": 4.826, "c": 23.619}, "sites": [["Sc", "6c", 0, 0, 0.1195], ["Sc", "6c", 0, 0, 0.3709], ["Pd", "3a", 0, 0, 0], ["In", "3b", 0, 0, 0.5], ["Al", "6c", 0, 0, 0.2489]], "relaxed_in": "r²SCAN", "starting_structure": "a calculated one from the Alexandria database"}, "ground_state": {"method": "r²SCAN", "program": "our DFT code", "energy_above_hull_meV_per_atom": 86, "magnetic_order": "none"}, "notes_on_the_results": {"notes": ["Within 1.5 eV of the Fermi level the density of states, per eV and atom and averaged over about 0.1 eV, is highest (1.61) at the upper end of that range. Within 1.5 eV of the Fermi level it is lowest (0.46) at −0.20 eV."]}, "run_times": {"this_property": ["Our DFT code, r²SCAN single point with density of states (8 atoms, 9×9×9 k-mesh, 16×16×16 k-mesh for the density of states): 27 s on 16 vCPUs (AMD EPYC)."]}}